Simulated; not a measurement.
{"formula": "PuSbO5", "space_group": "C2/c", "property": "refractive index and optical absorption", "method": {"name": "r²SCAN by independent particles, moved to HSE06's gap, without excitons, local fields, phonons or spin–orbit coupling", "program": "dft", "known_error": "We have no test on magnets, and in our tests on 54 other crystals with direct gaps over 1.2 eV, it missed the refractive index measured below the gap by 3% on average."}, "notes": ["Spin–orbit coupling, which is left out, splits a partly filled f shell, and may change the gap and this spectrum markedly.", "The onsets share the error of HSE06's gap. We have no test on such magnets, and in our tests on four magnetic dioxides of actinides HSE06 missed the measured gap by 0.3 eV on average.", "The remaining notes are on the crystal's structure and ground state.", "A partly filled 5f shell has several states in r²SCAN, and a calculation can end in one that is up to 0.1 eV per atom above the lowest, with another gap and another ranking of the magnetic orders.", "r²SCAN puts the filled 5f levels of plutonium too high and the empty ones too low, so the real gap may be much wider than r²SCAN's, as it was by 1.5 to 2 eV in our tests of three dioxides.", "With spin–orbit coupling a gap in r²SCAN is usually too narrow, so it needn't be nearer the real one than the gap without.", "r²SCAN can choose the wrong magnetic order, or give one to a crystal that really has none."], "caution": "Some of these results are doubtful; see the notes after them.", "values": {"refractive_index_at_long_wavelengths": 2.07, "electronic_permittivity": 4.3, "refractive_index_at_589_nm": 2.14, "refractive_index_at_589_nm_by_polarisation": {"nearly perpendicular to the ac plane": 1.99, "at 3° from c": 2.03, "perpendicular to the bc plane": 2.38}, "birefringence_at_long_wavelengths": 0.34, "birefringence_at_589_nm": 0.384, "abbe_number": 21, "onset_of_direct_absorption_at_1_per_μm_eV": 3.29, "onset_above_band_gap_eV": 0.16, "onset_of_direct_absorption_at_10_per_μm_eV": 4.31, "direct_absorption_at_589_nm_per_μm": 0, "efficiency_of_an_ideal_solar_cell_0.5_μm_thick_by_direct_absorption_percent": 2.2}, "structure": {"cell": {"a": 8.739, "b": 6.451, "c": 7.606, "beta": 115.38}, "sites": [["Pu", "4e", 0, 0.4641, 0.25], ["Sb", "4a", 0, 0, 0], ["O", "4e", 0, 0.0805, 0.25], ["O", "8f", 0.0129, 0.2959, 0.9744], ["O", "8f", 0.2437, 0.471, 0.3688]], "relaxed_in": "r²SCAN", "starting_structure": "a guess, made by putting other elements into another crystal's structure, and relaxing or resizing it with learned potentials"}, "ground_state": {"method": "r²SCAN", "program": "dft", "energy_above_hull_meV_per_atom": 0, "magnetic_order": "antiferromagnetic"}, "notes_on_the_results": {"notes": ["Every transition is moved up by 1.85 eV, which makes the least direct gap 3.22 eV, as in HSE06. The band gap in HSE06 is 3.13 eV, and without phonons nothing is absorbed between the two.", "The transition across r²SCAN's least direct gap is forbidden or nearly so: its Kane energy 2|p|²/m is under 0.01 eV. No transition at that point up to 3.0 eV higher has a mean Kane energy of 1 eV.", "Some polarisation reaches 1 per μm at 3.27 eV, and at 3.44 eV all of them do, a spread of 0.17 eV. The first polarisation lies at 33° from a and the last at 33° from b, 74° apart.", "Up to 10 eV, the mean ε₂, smoothed by 0.1 eV, has peaks of 0.80 at 3.6 eV, 1.7 at 4.5 eV and 4.8 at 6.2 eV.", "Sunlight (AM1.5G) offers 1.2 mA/cm² above the band gap of 3.13 eV, of which a film 500 nm thick on a mirror, with no reflection at its front, absorbs 0.8 by direct transitions. With only the radiative loss of a perfect absorber with that gap, a film's efficiency would be 2.2%. That is as uncertain as the absorption near the edge.", "The shift exceeds the gap that it corrects, so the strength of the absorption near the edge is uncertain. Where that absorption is strong, the index is uncertain too, even at long wavelengths. In a magnet one shift for all transitions is crude, and those within an ion's own shell, which colour many such crystals, are missing. Its magnetic order, with its orbitals, has less symmetry than the given structure, and so adds to any difference between polarisations. Domains, or warmth, would average that part out. With Pu, spin–orbit coupling could lower the edge by anything from almost nothing to about 1.2 eV, and no value from this spectrum is corrected for that. If p, d or f levels of Pu and Sb form a band edge, spin–orbit coupling mixes them, which can brighten a weak or forbidden transition, though not one that parity forbids, and can shrink the spread between polarisations. r²SCAN misplaces the f levels of Pu, so the transitions from or to them are unreliable.", "The remaining notes are on the crystal's structure and ground state.", "The ground state's moments on plutonium are the spins alone, without the orbital moments that spin–orbit coupling brings. The real moments on plutonium, and their order, may be quite different, or they may vanish."]}, "run_times": {"this_property": ["HSE06 single point with band energies, 2 runs (28 atoms, 20 k-points, bands at 9 k-points, spin-polarised): 15 to 19 min each on 16 vCPUs (AMD EPYC).", "PBEsol+U single point, 2 runs (28 atoms, 12 k-points, spin-polarised): 25 to 36 s each on 4 vCPUs (AMD EPYC).", "PBEsol+U search for the lowest filling of the orbitals (28 atoms, 12 k-points, spin-polarised, light settings): 1.7 min on 4 vCPUs (AMD EPYC).", "r²SCAN single point with independent-particle optics, 2 runs (28 atoms, 150 k-points, spin-polarised): 10 min (1 k-point for the optics, 84 empty bands) and 32 min (132 empty bands, k·p interpolation between the k-points) on 32 vCPUs (Intel Xeon).", "Together these used 32 vCPU-hours."]}}